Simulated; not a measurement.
{"formula": "Ni3Al", "space_group": "Pmmn", "property": "relaxed structure and formation energy", "method": {"name": "r²SCAN", "program": "dft", "known_error": "On magnetic metals in our tests, it missed measured formation enthalpies by 0.08 eV per atom and volumes by 2% on average. Its competing phases and elements may have used any of our builds. Put on one zero, their energies agreed within 0.13 meV per atom in nine of ten, but about one magnetic run in fifty ended in another state."}, "notes": ["A learned potential took the relaxation's first steps, and DFT finished it. No distortion of lower symmetry was looked for, except any that an order of spins or orbitals brings, so the crystal may be unstable against one.", "The hull is built from a list of measured and predicted phases of these elements, in the same method. Most of those were relaxed by a learned potential and then loosely by DFT, which in a few left the potential's cell as it was.", "In our tests the cohesive energies of 22 transition metals missed by 0.4 eV per atom on average, and a compound carries its elements' errors in proportion.", "The states at the Fermi level are averaged over about 0.1 eV.", "A label such as Ni1 counts that element's sites, in the structure's order.", "The formation energy is relative to ferromagnetic fcc Ni and fcc Al."], "caution": "Some of these results are doubtful; see the notes after them.", "values": {"formation_energy_eV_per_atom": -0.378, "energy_above_hull_meV_per_atom": 46, "cohesive_energy_eV_per_atom": 4.77, "band_gap_eV": 0.0, "states_at_fermi_level_per_eV_per_atom": 0.87, "unenhanced_sommerfeld_coefficient_mJ_per_K2_per_mol_of_atoms": 2.05, "density_g_per_cm3": 7.66, "volume_Å3_per_atom": 11.01, "magnetic_order": "antiferromagnetic", "kind_of_order_is_decided_in_this_method": false, "net_moment_μB_per_formula_unit": 0.0, "dimensions_of_bonding": 3, "is_polar": false, "nearest_neighbours_Å": {"Ni–Ni": 2.46, "Ni–Al": 2.48}, "neighbours": {"Ni1": "8 Ni (6 at 2.46 and 2 at 2.54 Å) and 4 Al at 2.53 Å [anticuboctahedron]", "Ni2": "8 Ni at 2.46 to 2.57 Å and 4 Al (1 at 2.48 and 3 at 2.49 Å) [anticuboctahedron]", "Al": "12 Ni (2 at 2.48, 6 at 2.49 and 4 at 2.53 Å) [anticuboctahedron]"}, "shortest_distances_of_other_pairs_Å": {"Al–Al": 3.56}, "lowest_mixture_of_other_formulas": [{"formula": "Ni5Al", "space_group": "Cmmm", "share_of_atoms": 0.5, "formation_energy_eV_per_atom": -0.266, "structure_is_from": "Alexandria"}, {"formula": "Ni2Al", "space_group": "Pmma", "share_of_atoms": 0.5, "formation_energy_eV_per_atom": -0.515, "structure_is_by_analogy": true}], "energy_above_that_mixture_meV_per_atom": 12}, "measured": ["Measured on Ni75Al25 (Cu3Au type, Pm-3m): Sommerfeld coefficient 8.93 mJ/(K²·mol of atoms) (zero field, fit with T^2 ln T spin-fluctuation term, heat capacity).", "Measured on Ni3Al (Pm-3m): Sommerfeld coefficient 8.933 mJ/(K²·mol of atoms).", "Measured on Ni75Al25 (Cu3Au type, Pm-3m): band gap 0 eV (a metal, no gap).", "Measured on Ni3Al (phase not stated): band gap 0 eV (metallic, no gap).", "Measured on Ni3Al (L1_2, Pm-3m): cohesive energy 4.62 eV per atom.", "Measured on Ni3Al (Pm-3m): density 7.5 g/cm³.", "Measured on Ni3Al (L12, Pm-3m): density 7.4 g/cm³.", "Measured on Ni3Al (Pm-3m): formation enthalpy -153.1 kJ/mol.", "Measured on Ni3Al (L1_2, Pm-3m): formation enthalpy -36.6 kcal/mol.", "Measured on AlNi3 (α', Pm-3m): formation enthalpy -150.8 kJ/mol.", "Measured on Ni3Al (Pm-3m): saturation moment per atom 0.0563 μB (magnetization measurement).", "Measured on Ni3Al (L12, Pm-3m): saturation moment per atom 0.0575 μB."], "structure": {"origin_choice": 2, "cell": {"a": 4.049, "b": 5.065, "c": 4.295}, "sites": [["Ni", "2a", 0.25, 0.25, 0.1826], ["Ni", "4e", 0.25, 0.5032, 0.6723], ["Al", "2b", 0.25, 0.75, 0.1725]], "relaxed_in": "r²SCAN", "before_relaxation": {"source": "a calculated one from the Alexandria database", "space_group": "Pmmn", "origin_choice": 2, "cell": {"a": 4.091, "b": 5.128, "c": 4.332}, "sites": [["Ni", "2a", 0.25, 0.25, 0.1814], ["Ni", "4e", 0.25, 0.5018, 0.6729], ["Al", "2b", 0.25, 0.75, 0.1731]]}}, "notes_on_the_results": {"notes": ["The crystal lies 46 meV per atom above another structure of this formula, one from the Materials Project in space group Pm-3m. That structure has a formation energy of −0.424 eV per atom and 11.0 Å³ per atom, and is listed with 4 atoms in its primitive cell. On its own mesh of k-points, that structure's gap is zero in r²SCAN. The Materials Project or the COD lists a sample in that space group.", "The magnetic order is undecided, since the lowest states are too close to rank with confidence. DFT often gives a metal weak moments that the real one lacks, so this one's may not be real."]}, "run_times": {"relaxation_and_ground_state": ["The learned potential PET-OMat, first guess at the structure, which DFT may not use (8 atoms): 10 s on 4 vCPUs (Intel Xeon).", "r²SCAN single point, 18 runs (8 atoms): from 5 s (360 k-points, light settings) to 32 s (360 k-points, spin-polarised, light settings) on 4 vCPUs (AMD EPYC), summing to 5.0 min.", "r²SCAN single point, 16 runs (spin-polarised): from 8 s (16 atoms, 180 k-points, light settings) to 29 s (8 atoms, 1,008 k-points) on 16 vCPUs, summing to 3.2 min.", "r²SCAN relaxation, 3 runs (spin-polarised): from 12 s (8 atoms, 420 k-points, 6 steps) to 46 s (8 atoms, 1,008 k-points, 4 steps) on 16 vCPUs (AMD EPYC), summing to 83 s.", "r²SCAN single point with band energies (16 atoms, 504 k-points, bands at 236 k-points, spin-polarised): 44 s on 16 vCPUs (AMD EPYC).", "Together these used 1.8 vCPU-hours."]}}